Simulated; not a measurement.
{"formula": "Ca4GaAl", "space_group": "F-43m", "property": "electric field gradients and quadrupole couplings", "method": {"name": "r²SCAN", "program": "dft", "known_error": "In our tests on 74 crystals, none a known magnet or with a U, 83 quadrupole couplings lay typically 10% from the measured ones, but small ones can be far off, and in four salts with nearly degenerate d orbitals Fe's Mössbauer splittings were mostly 1.6 to 3 times too large."}, "notes": ["The gradients are for atoms at rest. Vzz is the tensor's principal value of largest size. A coupling is the size of eQVzz/h, for the isotope's tabulated quadrupole moment Q (Stone, IAEA, INDC(NDS)-0833, 2021). A site's number counts its element's sites in the structure's order."], "caution": "Some of these results are doubtful; see the notes after them.", "values": {"sites": {"Ca1": {"Vzz_1e21_V_per_m2": -0.75, "asymmetry": 0.0, "isotope": "43Ca", "quadrupole_coupling_size_MHz": 0.742, "highest_NQR_line_MHz": 0.159}, "Ca2": {"Vzz_1e21_V_per_m2": 1.31, "asymmetry": 0.01, "isotope": "43Ca", "quadrupole_coupling_size_MHz": 1.3, "highest_NQR_line_MHz": 0.278}, "Ca3": {"Vzz_1e21_V_per_m2": -3.46, "asymmetry": 0.41, "isotope": "43Ca", "quadrupole_coupling_size_MHz": 3.41, "highest_NQR_line_MHz": 0.718}, "Ga": {"Vzz_1e21_V_per_m2": 5.51, "asymmetry": 0.0, "isotope": "69Ga", "quadrupole_coupling_size_MHz": 22.8, "highest_NQR_line_MHz": 11.4}, "Al": {"Vzz_1e21_V_per_m2": -0.23, "asymmetry": 0.0, "Vzz_axis": "along ⟨111⟩", "isotope": "27Al", "quadrupole_coupling_size_MHz": 0.83, "highest_NQR_line_MHz": 0.249}}}, "structure": {"cell": {"a": 14.351}, "sites": [["Ca", "16e", 0.1027, 0.1027, 0.1027], ["Ca", "24f", 0.3055, 0, 0], ["Ca", "24g", 0.5523, 0.25, 0.25], ["Ga", "16e", 0.8904, 0.8904, 0.8904], ["Al", "16e", 0.3196, 0.3196, 0.3196]], "relaxed_in": "r²SCAN", "starting_structure": "a calculated one from the Alexandria database"}, "ground_state": {"method": "r²SCAN", "program": "dft", "energy_above_hull_meV_per_atom": 39, "magnetic_order": "ferromagnetic", "kind_of_order_is_decided_in_this_method": false}, "notes_on_the_results": {"notes": ["The run for the nuclei lost most of the crystal's weak moments, so its values aren't those of the magnetic state.", "Among the atoms of Al, Vzz lies along 4 different directions.", "By Löwdin's projections, Al's p orbital along the axis of Vzz holds 0.84 electrons, and the two across it 0.87 each on average. These counts move charge from anions to cations, so they compare only between sites with like neighbours, and to about 0.03 electron. In our tests an imbalance of under 0.2 electron followed the gradient poorly.", "At Ca1, Ca2, Ca3 and Ga, a coarser mesh of k-points may change the gradient by up to a quarter, or by 0.04 × 10²¹ V/m² where it is small.", "The remaining notes are on the crystal's structure and ground state.", "DFT often gives a metal weak moments that the real one lacks, so this one's may not be real."]}, "run_times": {"this_property": ["r²SCAN single point with electric field gradients, 2 runs (24 atoms, spin-polarised): 70 s (5×5×5 k-mesh) and 4.8 min (7×7×7 k-mesh) on 16 vCPUs.", "r²SCAN single point, 2 runs (24 atoms, 5×5×5 k-mesh, spin-polarised): 56 s to 2.5 min each on 16 vCPUs.", "Together these used 2.5 vCPU-hours."]}}